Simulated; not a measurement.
{"formula": "GaAs", "space_group": "F-43m", "property": "point defect", "of": {"defect": "I on As's site"}, "method": {"name": "DD-RSH-CAM supercell at one k-point, with the atoms relaxed from where r²SCAN left them after a search in PBEsol, and corrected for its size, with r²SCAN's changes of energy in a larger supercell of 128 atoms", "program": "VASP 6.6.1, with our DFT code for the band gap and the permittivities, and pydefect 0.10.1 for the correction", "known_error": "This sort of defect wasn't checked systematically, but donors' levels deeper than 0.1 eV were 0.4 eV from measured ones on average, and anion vacancies' 0.2 eV; those tests had no larger supercell and no relaxation in the hybrid. This method failed a later check on impurities of many sorts, though it would have passed without the cases in Ge. It missed 6 of 24 measured levels, and we allowed at most a fifth. With each missed one put at a band edge, it was off by 19% of the gap on average, and a guess of mid-gap by 28%. That leaves out 82 more, which it hadn't settled or hadn't been run for. Of the 17 in hosts other than Ge it missed 3, and was off by 14%, against that guess's 25%."}, "notes": ["VASP then relaxed the perfect cell and five of the defect's structures in DD-RSH-CAM, on the same lattice. The perfect cell's atoms hardly moved. The valence-band top is the perfect cell's highest level, moved by r²SCAN's step from its k-point to the true top, and the gap of 1.5 eV is DD-RSH-CAM's by our DFT code. DD-RSH-CAM's share of exact exchange falls from 100% at short range to 9% at long range, which is the inverse of the crystal's electronic permittivity, and is half way between at 0.4 Å.", "Only the nearest neighbours are listed, so longer bonds may be left out.", "A shallow level's depth isn't the hybrid's own, since the model takes its mass and permittivity from the study in r²SCAN."], "structure": {"cell": {"a": 5.666}, "sites": [["Ga", "4a", 0, 0, 0], ["As", "4c", 0.25, 0.25, 0.25]], "relaxed_in": "r²SCAN", "starting_structure": "a measured one from the Crystallography Open Database"}, "values": {"host_band_gap_eV": 1.53, "stable_charges": [2, 1, 0], "transition_levels": [{"charges": "+2/+1", "above_valence_band_eV": 1.51, "below_conduction_band_eV": 0.02, "kind": "shallow donor"}, {"charges": "+1/0", "above_valence_band_eV": 1.53, "below_conduction_band_eV": 0.0, "kind": "shallow donor"}]}, "ground_state": {"method": "r²SCAN", "program": "our DFT code", "energy_above_hull_meV_per_atom": 0, "magnetic_order": "none"}, "notes_on_the_results": {"notes": ["Charges from +2 to −2 were calculated, in a supercell of 54 atoms whose images lie 12.0 Å apart. There, at one mean-value k-point, away from Γ, VASP relaxed 21 defect structures with PBEsol, and then, with r²SCAN, the best at each charge that the defect held. A relaxation stops, often at its first step in the second functional, once it is predicted to gain under 4 meV more in the first or 8 meV in the second, and that gain is counted. One that runs out of steps may have up to 50 meV left. The size correction (after Kumagai and Oba) uses a static permittivity of 13.6.", "With r²SCAN, VASP also relaxed the states that are stable or nearly so in a larger supercell, of 128 atoms whose images lie 16.0 Å apart, and corrected them likewise. That changed their energies by −0.04 eV at +2, −0.05 eV at +1 and −0.03 eV at 0. DD-RSH-CAM wasn't run in that cell, and its energies at those charges are given the same changes.", "As the Fermi level rises through the gap, the defect's charge goes from +2 to +1, then 0. (+2/+1) is shallow: no deeper state of its electron was found, and a hydrogen-like model with a calculated band mass of 0.072 free-electron masses binds it by roughly 0.021 eV. (+1/0) is shallow: no deeper state of its electron was found, and a hydrogen-like model with a calculated band mass of 0.072 free-electron masses binds it by under 0.01 eV. No negative state was found to be stable in the gap (though the crossing (+2/−1) lies only 0.26 eV inside the conduction band).", "Counting from the valence-band top, the study from r²SCAN's energies, in HSE06's gap of 1.4 eV, has (+2/+1) shallow, about 0.021 eV from the conduction-band bottom by a hydrogen-like model; (+1/0) at 1.33 eV. That puts (+1/0) 0.02 eV below HSE06's conduction-band bottom.", "At a charge of +2, it has 4 Ga at 2.80 to 2.86 Å, where As had 4 Ga at 2.45 Å.", "At a charge of 0 it can rearrange, but the best such structure that was found misses being stable by 0.03 eV where it comes nearest: it has 3 Ga at 2.80 Å, where As had 4 Ga at 2.45 Å (of which 1 Ga is now 3.66 Å away), and lies 0.3 Å off the site, and one Ga atom has moved 1.5 Å away from the defect's site.", "The defect's own relaxation in DD-RSH-CAM gained 0.00 eV at +2, 0.01 eV at +1, 0.02 eV at 0, 0.02 eV at −1 and 0.02 eV at −2.", "The functionals r²SCAN, HSE06 and DD-RSH-CAM agree that this defect can turn positive (a donor level), and that it is stable at a charge of +2, +1 and 0. A level counts here however deep it is, and needn't dope the crystal. Of the levels that can be compared, (+1/0) differs most: r²SCAN, HSE06 and DD-RSH-CAM put it 99%, 100% and 100% of the way up their gaps, and differ by 1% of the gap. In HSE06 and DD-RSH-CAM it is taken as shallow, with a hydrogen-like model's depth. These results aren't independent: each hybrid starts from r²SCAN's structures and spins and tries no other charge, and r²SCAN takes HSE06's band edges.", "The remaining notes are on the crystal's structure and ground state.", "At its size, the gap in r²SCAN is typically 20 to 40% too narrow, by our tests, and can be under half the real one."]}, "run_times": {"this_property": ["Our DFT code, r²SCAN DFPT permittivity and Born charges with their ground state (2 atoms, 8×8×8 k-mesh, further k-points of its own for the field's response): 8 s on 4 vCPUs (Intel Xeon).", "Our DFT code, RPA@r²SCAN dielectric matrix at one q-point with its ground state (2 atoms, 2×2×2 k-mesh, 408 empty bands, 150 eV screening cutoff): 3 s on 4 vCPUs (Intel Xeon).", "Our DFT code, DD-RSH-CAM single point (2 atoms, 7×7×7 k-mesh): 7 s on 16 vCPUs (Intel Xeon).", "Our DFT code, DD-RSH-CAM's screened stand-in single point with band energies (2 atoms, 7×7×7 k-mesh, bands at 1 k-point): 9 s on 16 vCPUs (Intel Xeon).", "Our DFT code, r²SCAN single point (2 atoms, 6×6×6 k-mesh): 3 s on 4 vCPUs (AMD EPYC).", "Our DFT code, HSE06 single point with band energies (2 atoms, 7×7×7 k-mesh, bands at 1 k-point): 8 s on 16 vCPUs (AMD EPYC).", "Our DFT code, r²SCAN single point with band energies (2 atoms, 7×7×7 k-mesh, bands at 4 k-points): 4 s on 4 vCPUs (AMD EPYC).", "Our DFT code, r²SCAN DFPT Γ-point phonons, permittivity and Born charges with their ground state (2 atoms, 8×8×8 k-mesh, further k-points of its own for the field's response): 16 s on 4 vCPUs (Intel Xeon).", "pydefect, finite-size charge corrections, 28 runs: 2 to 3 s each on 4 vCPUs, summing to 66 s.", "Its runs, timed or not, include those on the perfect crystal, and the semilocal search for the defect's structures."]}}